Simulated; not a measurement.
{"formula": "GaTi2S4", "space_group": "Fd-3m", "property": "orbital make-up of the electronic states", "method": {"name": "r²SCAN, with Löwdin's projections of the states", "program": "our DFT code", "known_error": "In our tests on 61 crystals, our DFT code and VASP agreed within 0.05 eV on a centre and 1 point on a share nine times in ten, but another choice of orbitals often changes a share by 10 to 60% of itself, and typically moves a centre by 0.1 eV, or by 0.3 for an early metal's d and 0.7 for a metal's p."}, "notes": ["Our DFT code projects the states on free atoms' orbitals, made orthogonal by Löwdin's method, and our own script averages over energy, so counts and shares are approximate.", "A shell's centre is the mean energy of the middle 80% of its filled states, over all its element's atoms, and its marks are the means around their 10% and 90% points. Its count includes its share of the bonds, so a formally empty shell has one too.", "Energies are from the Fermi level, and states are counted down to −17 eV. A shell may have gaps between its marks, so its centre is a mean and needn't be a level. Weight in a distant band can pull a mark far out, and the centre too.", "Densities of states are of both spins, and are converged to about 5%, except beside narrow peaks and in dips. Those at the Fermi level are averaged over about 0.1 eV, so beside a steep edge they take in its tail.", "The rest of the states lies in shells that aren't named, such as most elements' outer s, or in no orbital, as between the atoms. Most metals' empty p shells aren't projected on, so their neighbours' counts and shares take in part of that weight.", "The remaining notes are on the crystal's structure and ground state.", "Without a U, r²SCAN can turn an insulating sulfide or selenide with moments into a metal, as r²SCAN did GaV₄S₈ in our tests, though most such metals had no gap in HSE06 either.", "r²SCAN can give a metal moments that are too large, or that the real one lacks, and can choose the wrong order."], "caution": "The crystal's structure or ground state is in some doubt; see the notes after the results.", "structure": {"origin_choice": 2, "cell": {"a": 10.176}, "sites": [["Ga", "8a", 0.125, 0.125, 0.125], ["Ti", "16d", 0.5, 0.5, 0.5], ["S", "32e", 0.2552, 0.2552, 0.2552]], "relaxed_in": "r²SCAN", "starting_structure": "a calculated one from the Alexandria database"}, "values": {"filled_shells": {"Ga 4s": {"electrons_per_atom": 1.0, "centre_eV": -9.41, "lower_mark_eV": -15.1, "upper_mark_eV": -3.9}, "Ga 4p": {"electrons_per_atom": 1.6, "centre_eV": null, "lower_mark_eV": null, "upper_mark_eV": -3.5}, "Ti 3d": {"electrons_per_atom": 2.8, "centre_eV": -2.66, "lower_mark_eV": -7.6, "upper_mark_eV": -0.3}, "S 3p": {"electrons_per_atom": 4.7, "centre_eV": -4.53, "lower_mark_eV": -6.8, "upper_mark_eV": -2.9}}, "states_at_the_fermi_level_per_eV_per_atom": 0.14, "mean_states_per_eV_per_atom_in_ranges_from_the_fermi_level": {"−1.5 to 0 eV": 0.27, "−0.3 to 0 eV": 0.32, "0 to 0.3 eV": 0.2, "0 to 1.5 eV": 0.62}, "shares_at_the_fermi_level_percent": {"Ti 3d": 78, "S 3p": 9, "Ga 4s": 4, "Ga 4p": 3, "the rest": 6}, "states_at_the_fermi_level_per_eV_per_atom_of_its_element": {"Ga 4s": 0.038, "Ga 4p": 0.034, "Ti 3d": 0.39, "S 3p": 0.022}}, "ground_state": {"method": "r²SCAN", "program": "our DFT code", "energy_above_hull_meV_per_atom": 54, "magnetic_order": "antiferromagnetic"}, "notes_on_the_results": {"notes": ["Part of Ga 4p lies far down, among the s bands, which pull its lower mark down to −14.5 eV, and can pull its centre too, which comes out at −8.26 eV, so neither is given as a value.", "Within 1.5 eV of the Fermi level the density of states, per eV and atom and averaged over about 0.1 eV, is highest (1.10) at +0.95 eV. It stays above half of that from +0.38 to +1.13 eV. Within 1.5 eV of the Fermi level it is lowest (0.052) at −0.90 eV.", "The remaining notes are on the crystal's structure and ground state.", "In its magnetic order, a distortion shifts atoms by up to 0.06 Å, which is averaged out in the structure that is given."]}, "run_times": {"this_property": ["Our DFT code, r²SCAN single point with density of states (28 atoms, 100 k-points, 567-point k-mesh for the density of states, spin-polarised): 6.0 min on 16 vCPUs (Intel Xeon)."]}}